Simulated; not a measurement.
{"formula": "Cu2Ga2TeSe3", "space_group": "C2", "property": "Pockels effect", "method": {"name": "r²SCAN perturbation theory for χ⁽²⁾, the Raman tensors, the Born charges and the vibrations at Γ, in a clamped cell at 0 K and at low optical frequency", "program": "The DFT code, with our own scripts for combining those by Veithen, Gonze and Ghosez's formula", "known_error": "The error of these figures isn't known, since our tests against measurement counted no such run."}, "notes": ["The values leave out spin–orbit coupling.", "The remaining notes are on the crystal's structure and ground state.", "r²SCAN puts Cu's and Ag's filled d levels too high, so such a compound's gap is typically 0.6 to 1.1 eV too narrow, and can close."], "caution": "Some of these results are doubtful; see the notes after them.", "values": {"largest_r_pm_per_V": null, "largest_n3r_pm_per_V": null, "largest_n3r_over_the_permittivity_along_the_field_pm_per_V": null}, "structure": {"cell": {"a": 12.649, "b": 5.708, "c": 5.725, "beta": 116.44}, "sites": [["Cu", "4c", 0.1316, 0, 0.8687], ["Ga", "4c", 0.1282, 0.5234, 0.3879], ["Te", "2a", 0, 0.2505, 0], ["Se", "2b", 0, 0.77, 0.5], ["Se", "4c", 0.2498, 0.2641, 0.7513]], "relaxed_in": "r²SCAN", "starting_structure": "a calculated one from the Open Quantum Materials Database"}, "ground_state": {"method": "r²SCAN", "program": "dft", "energy_above_hull_meV_per_atom": 14, "magnetic_order": "none"}, "notes_on_the_results": {"notes": ["This run failed a check, so its figures are only in these notes, as calculated, and aren't given as values. In r²SCAN the least direct gap is only 0.57 eV, which is too small for us to rely on a response of third order. The program's own bound on the numerical error of its third-order response, in r²SCAN, stayed over a quarter of the largest entry on the meshes that were tried. The response to a field didn't converge with the k-points. The DFT code puts the error of ε∞ at 0.91.", "The electrons' response keeps r²SCAN's own gap, which is about 0.6 eV on its k-mesh, though a mesh can miss the band edges. The cell is clamped, as above its acoustic resonances, so the part that a piezoelectric strain adds is left out.", "r in pm/V, with its electrons' and its ions' parts in brackets, and x along a, y along b and z normal to both: r₄₃ = +4.04 (+3.63, +0.40), r₃₂ = +3.86 (+3.67, +0.19), r₆₃ = +3.05 (+2.74, +0.31), r₄₁ = +2.96 (+2.85, +0.11), r₅₂ = +2.95 (+2.80, +0.16), r₁₂ = −2.85 (−2.26, −0.58), and the other independent entries are smaller.", "The largest coefficient for any polarisation of the light and direction of the field is 6.08 pm/V, for light polarised at θ = 42° from z and φ = 64° from x, and a field at θ = 39° from z and φ = 61° from x. The clamped permittivity along that field is 12.5.", "Of that coefficient, taken as positive, the electrons give +5.59 pm/V and the ions +0.48. The ions' largest parts come from the vibrations at 189 cm⁻¹ (+0.71 pm/V, with its kinetic energy 59% on Se and 37% on Cu) and 219 cm⁻¹ (−0.43 pm/V, with 49% on Ga, 32% on Se and 19% on Te).", "The electrons' refractive index n at low frequency is 3.176 for light polarised at θ = 10° from z and φ = 180° from x; 3.200 along b; 3.223 at θ = 80° from z and φ = 0° from x (x lies along a, and z is normal to a and b). A field E changes the refractive index n by −n³rE/2.", "The product n³r reaches 198 pm/V, for about the same light and field as r.", "The ratio of n³r to the clamped permittivity along the field reaches 15.8 pm/V, for about the same light and field as r.", "The k-points, the basis and the real-space grids leave an error of up to about 75% of the largest entry of χ⁽²⁾ or of the Raman tensors. That is the program's own bound, whose part from the k-points was 2 to 25 times the true error in our tests. Where copper's 3d shell is filled, it lies too high in r²SCAN, which tends to make the gap far too narrow, so the electrons' response may be several times too large."]}, "run_times": {"this_property": ["r²SCAN DFPT Raman tensors and χ⁽²⁾ with their ground state (8 atoms, 4×4×4 k-mesh, 10×10×10 k-mesh for the field's response in a reduced basis): 59 min on 16 vCPUs (AMD EPYC).", "r²SCAN DFPT Raman tensors and χ⁽²⁾ with their ground state, 2 runs (8 atoms, 12×12×12 k-mesh for the field's response in a reduced basis): 73 min (6×6×6 k-mesh) and 94 min (8×8×8 k-mesh) on 32 vCPUs.", "r²SCAN DFPT Γ-point phonons, permittivity and Born charges with their ground state (8 atoms, 200 k-points, 1,280-point k-mesh for the field's response in a reduced basis): 22 min on 16 vCPUs (AMD EPYC).", "r²SCAN DFPT permittivity and Born charges with their ground state (8 atoms, 864 k-points, 3,640-point k-mesh for the field's response in a reduced basis): 19 min on 32 vCPUs (AMD EPYC).", "Together these used 121 vCPU-hours."]}}